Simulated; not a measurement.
{"formula": "Ca3Ni7Cu2", "space_group": "R-3m", "property": "Bader charges", "method": {"name": "r²SCAN, with Bader's analysis of the density", "program": "our DFT code", "known_error": "In our tests on over 100 crystals, our DFT code's and VASP's mean charges of an element differed by 0.01 e in the median, and by about 0.3 e at most, in perchlorates, where our DFT code's match a calculation with all the electrons."}, "notes": ["Sites are numbered by element in the order of the structure's list, and are given only where an element's atoms differ by 0.05 e or more.", "A Bader charge is not an oxidation state: in a salt it's usually smaller, and in an alloy it also counts how the atoms share the space.", "Our own script averages the atoms' charges, and gives any maximum of the density on a bond between two like atoms of a non-metal or metalloid to those atoms.", "Electrons between the atoms, as in an electride, count as an atom's unless the density has a maximum there."], "caution": "The crystal's structure or ground state is in some doubt; see the notes after the results.", "structure": {"cell": {"a": 4.978, "c": 24.117}, "sites": [["Ca", "3a", 0, 0, 0], ["Ca", "6c", 0, 0, 0.1404], ["Ni", "3b", 0, 0, 0.5], ["Ni", "18h", 0.166, 0.834, 0.4157], ["Cu", "6c", 0, 0, 0.3329]], "relaxed_in": "r²SCAN", "starting_structure": "a calculated one from the Open Quantum Materials Database"}, "values": {"mean_charges_e": {"Ca": 1.29, "Ni": -0.49, "Cu": -0.22}, "charges_of_unlike_sites_e": {"Ca1": 1.36, "Ca2": 1.26, "Ni1": -0.56, "Ni2": -0.48}, "mean_basin_volumes_Å3": {"Ca": 12.4, "Ni": 15.4, "Cu": 13.7}}, "ground_state": {"method": "r²SCAN", "program": "our DFT code", "energy_above_hull_meV_per_atom": 0, "magnetic_order": "ferromagnetic", "kind_of_order_is_decided_in_this_method": false}, "notes_on_the_results": {"notes": ["The remaining notes are on the crystal's structure and ground state.", "The magnetic order is undecided, since the lowest states are too close to rank with confidence. DFT often gives a metal weak moments that the real one lacks, so this one's may not be real."]}, "run_times": {"this_property": ["Our DFT code, r²SCAN single point with Bader charges (12 atoms, 512 k-points, spin-polarised): 48 s on 16 vCPUs (AMD EPYC)."]}}